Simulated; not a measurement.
{"material": "amorphous W₆₈Zr₃₂", "nominal_atomic_percent": {"W": 68.0, "Zr": 32.0}, "how_its_cells_were_made": "The learned potential PET-MAD-S 1.6 cooled 6 melts of about 100 atoms (starting temperature 2600 to 3100 K) at 21 to 24 K/ps, with its pressure corrected to DFT's, to 45% of their starting temperature, and then to 300 K in a few ps. VASP, in r²SCAN at one k-point, without spin, then relaxed each glass's atoms and volume at 0 K. So fast a quench leaves more disorder than a real glass has, and the composition may really crystallise or unmix.", "cell": "Number 5 of 5. One cell's values scatter about the glass's.", "atoms_in_the_cell": {"W": 68, "Zr": 32}, "structure": {"method": "A learned potential's quench, relaxed in r²SCAN by VASP.", "cubic_cell_side_angstrom": 12.274, "positions_angstrom": {"W": [[8.83, 9.39, 4.42], [10.25, 3.66, 8.44], [3.66, 8.88, 5.68], [10.23, 3.57, 5.79], [0.64, 4.0, 9.46], [5.01, 1.71, 1.37], [7.0, 6.58, 7.89], [5.56, 10.17, 4.3], [2.67, 2.19, 9.12], [8.68, 6.94, 3.01], [3.24, 6.21, 5.03], [1.37, 8.16, 4.53], [7.86, 4.04, 7.27], [11.2, 7.6, 3.55], [11.22, 5.87, 10.32], [3.22, 4.7, 10.3], [10.69, 6.2, 0.8], [6.25, 5.93, 2.63], [4.89, 2.29, 10.84], [8.81, 1.31, 7.31], [4.2, 12.25, 9.23], [9.55, 9.68, 9.16], [6.6, 3.02, 2.83], [7.19, 11.65, 5.77], [12.27, 2.96, 4.09], [3.08, 6.4, 0.26], [9.47, 7.0, 8.54], [7.65, 1.97, 5.09], [3.3, 3.65, 0.5], [6.88, 8.87, 2.4], [8.0, 4.61, 4.33], [11.81, 10.34, 4.05], [2.45, 4.72, 7.35], [1.01, 8.55, 2.06], [1.52, 7.55, 7.1], [1.34, 10.38, 6.08], [1.8, 0.15, 7.6], [7.13, 8.27, 9.86], [0.24, 7.71, 12.08], [12.0, 8.32, 9.37], [5.14, 10.54, 1.35], [12.08, 0.85, 0.07], [3.5, 2.08, 6.71], [0.82, 4.91, 12.07], [0.71, 2.94, 6.86], [10.57, 5.0, 3.33], [11.85, 5.79, 7.83], [9.48, 11.94, 4.3], [11.58, 3.19, 1.55], [8.0, 8.96, 7.01], [5.46, 9.38, 7.65], [7.38, 2.17, 0.3], [12.04, 10.68, 8.3], [5.45, 8.0, 0.2], [2.55, 3.6, 4.74], [0.65, 11.0, 1.26], [1.75, 6.71, 9.78], [7.89, 7.17, 0.51], [1.47, 2.42, 11.42], [9.65, 11.08, 6.96], [9.62, 2.3, 3.39], [4.19, 4.32, 2.77], [9.75, 8.0, 11.18], [4.16, 11.47, 6.4], [4.97, 10.2, 10.7], [11.8, 0.49, 2.94], [6.24, 0.17, 11.51], [4.57, 7.34, 10.2]], "Zr": [[11.13, 8.6, 6.48], [11.3, 10.43, 11.32], [2.78, 10.78, 3.2], [8.64, 4.37, 1.31], [2.82, 9.55, 8.64], [7.82, 10.15, 11.93], [5.36, 4.15, 5.57], [3.28, 0.13, 0.12], [7.07, 11.26, 8.86], [7.7, 2.53, 9.85], [9.39, 6.41, 5.77], [9.42, 0.2, 10.06], [9.65, 0.54, 1.0], [10.55, 3.21, 11.31], [6.26, 7.4, 5.07], [2.0, 2.02, 2.23], [6.01, 1.5, 7.44], [0.26, 5.59, 5.34], [11.95, 1.28, 9.21], [3.94, 7.91, 2.75], [4.21, 6.78, 7.65], [1.73, 0.73, 4.84], [5.79, 4.78, 12.26], [5.35, 4.18, 8.74], [1.63, 11.64, 10.37], [1.35, 5.55, 2.58], [8.27, 5.39, 10.5], [2.71, 9.2, 12.13], [4.81, 1.11, 4.23], [11.38, 0.75, 6.06], [10.07, 9.45, 1.75], [7.28, 12.02, 2.62]]}}, "density": {"method": "The volume that VASP's r²SCAN gave after the learned potential's quench.", "known_error": "Against 31 measured amorphous metals it was 3% high on average, and its root-mean-square error in a change was 9%.", "g_per_cm3": 13.8}, "resistivity": {"method": "Calculated by the Kubo–Greenwood formula, in r²SCAN without spin, by our plane-wave PAW DFT code, at 500 eV on a shifted 3×3×3 mesh. The formula's delta function is broadened to a half-width of 0.1 eV at 1/e of its height. The conductivity is averaged over the axes. The structure is VASP's relaxed one, with no thermal motion, so the temperature enters only by the Fermi function. Spin–orbit coupling, localisation beyond the cell, and a real sample's impurities, voids and surfaces are left out.", "known_error": "It narrowly missed our bar on 93 measured amorphous metals with under 40% of Mn, Fe and Co. It was about 10% low on average, and the root-mean-square error of the logarithm was 26% (32% among films), against 53% for one constant. By a split made afterwards, the 71 that are based on transition metals give 21% against 28%, with 83% of clearly different pairs in the right order, where our bar is 85%. All ten that measure over 300 µΩ cm came out at 0.4 to 0.7 of that. Only one of the 93 held nitrogen, and none was a boride or phosphide of an early transition metal.", "at_300_k_microohm_cm": 165.0, "at_other_broadenings_microohm_cm": {"0.05 eV": 173.0, "0.2 eV": 155.0, "0.4 eV": 143.0}, "notes_on_the_results": {"cautions": ["Among the checked alloys that were calculated at 100 to 200 µΩ cm, one constant did as well as this method (22%), so a small difference from another such alloy may not be real."]}}, "density_of_states": {"method": "Our sums over the same levels, in r²SCAN without spin, by our plane-wave PAW DFT code, each broadened by exp(−x²/s²) with s = 0.15 eV, and counting both spins.", "known_error": "It wasn't checked against measurements. A measured Sommerfeld coefficient is larger than the bare one, by the electrons' coupling to vibrations and spins.", "at_the_fermi_level_per_ev_and_atom": 0.77}, "run_times": ["r²SCAN ground state and Kubo–Greenwood sums in our DFT code (100 atoms): 366 s on 16 vCPUs (AMD EPYC)."]}